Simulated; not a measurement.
{"formula": "SnN2Se2", "space_group": "C2/m", "property": "orbital make-up of the electronic states", "method": {"name": "r²SCAN+rVV10, with Löwdin's projections of the states", "program": "our DFT code", "known_error": "In our tests on 61 crystals, our DFT code and VASP agreed within 0.05 eV on a centre and 1 point on a share nine times in ten, but another choice of orbitals often changes a share by 10 to 60% of itself, and typically moves a centre by 0.1 eV, or by 0.3 for an early metal's d and 0.7 for a metal's p."}, "notes": ["Our DFT code projects the states on free atoms' orbitals, made orthogonal by Löwdin's method, and our own script averages over energy, so counts and shares are approximate.", "A shell's centre is the mean energy of the middle 80% of its filled states, over all its element's atoms, and its marks are the means around their 10% and 90% points. Its count includes its share of the bonds, so a formally empty shell has one too.", "What a shell has below the lowest energy that is counted, as in the 2s bands of N, O and F, is left out, so its count can be short.", "Energies are from the valence-band top, and states are counted down to −12 eV, or −17 for Sn 5s. A shell may have gaps between its marks, so its centre is a mean and needn't be a level. Weight in a distant band can pull a mark far out, and the centre too.", "The shares of the highest filled and the lowest empty state are means over any states that are degenerate with them. Those within 0.3 eV can differ, since a flatter band nearby can outweigh that state.", "The rest of the states lies in shells that aren't named, such as most elements' outer s, or in no orbital, as between the atoms.", "These states are calculated without spin–orbit coupling, which would split Se 4p and Sn 5p."], "caution": "The crystal's structure or ground state is in some doubt; see the notes after the results.", "values": {"filled_shells": {"Sn 5s": {"electrons_per_atom": 1.2, "centre_eV": -7.34, "lower_mark_eV": -13.2, "upper_mark_eV": -5.5}, "Sn 5p": {"electrons_per_atom": 1.6, "centre_eV": -2.99, "lower_mark_eV": -4.5, "upper_mark_eV": -1.5}, "N 2p": {"electrons_per_atom": 3.0, "centre_eV": -5.78, "lower_mark_eV": -7.6, "upper_mark_eV": -4.5}, "Se 4p": {"electrons_per_atom": 4.4, "centre_eV": -1.8, "lower_mark_eV": -5.0, "upper_mark_eV": -0.4}}, "shares_within_0.3_eV_of_the_valence_band_top_percent": {"Se 4p": 97, "Sn 5p": 1, "the rest": 2}, "shares_within_0.3_eV_of_the_conduction_band_bottom_percent": {"Se 4p": 56, "Sn 5s": 36, "Sn 5p": 1, "N 2p": 1, "the rest": 6}, "shares_of_the_highest_filled_state_percent": {"Se 4p": 98, "Sn 5p": 1, "the rest": 2}, "shares_of_the_lowest_empty_state_percent": {"Se 4p": 56, "Sn 5s": 36, "N 2p": 1, "the rest": 7}}, "structure": {"cell": {"a": 6.612, "b": 3.814, "c": 9.873, "beta": 97.88}, "sites": [["Sn", "2a", 0, 0, 0], ["N", "4i", 0.0544, 0, 0.463], ["Se", "4i", 0.3662, 0, 0.1611]], "relaxed_in": "r²SCAN+rVV10", "starting_structure": "a calculated one from the Alexandria database"}, "ground_state": {"method": "r²SCAN+rVV10", "program": "our DFT code", "energy_above_hull_meV_per_atom": 16, "magnetic_order": "none"}, "notes_on_the_results": {"notes": ["The remaining notes are on the crystal's structure and ground state.", "At its size, the gap in r²SCAN+rVV10 is typically 20 to 40% too narrow, by our tests, and can be under half the real one."]}, "run_times": {"this_property": ["Our DFT code, r²SCAN+rVV10 single point with density of states (5 atoms, 192 k-points, 1,734-point k-mesh for the density of states): 12 s on 16 vCPUs (AMD EPYC)."]}}